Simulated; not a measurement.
{"formula": "C17H13AgClN3S", "space_group": "P-1", "property": "spin–orbit splittings at the band edges", "method": {"name": "r²SCAN with spin–orbit coupling", "program": "dft", "known_error": "In our tests on 11 semiconductors with no atom heavier than tellurium, r²SCAN's split-off energies were typically 5% under the measured ones (in Carrier and Wei, arXiv:cond-mat/0403409), while its gaps are usually too narrow, and its spin splittings have had only one test against measurement (Sakano et al., arXiv:1205.3005)."}, "notes": ["The bands, and so the gap, were made self-consistent with spin–orbit coupling, with no atom moved.", "The crystal has an inversion, which with time reversal keeps every level twofold, so no band's spins are split.", "Coordinates of k are in the reciprocal axes of the conventional cell.", "The remaining notes are on the crystal's structure and ground state.", "r²SCAN+rVV10 puts Cu's and Ag's filled d levels too high, so such a compound's gap is typically 0.6 to 1.1 eV too narrow, and can close."], "values": {"r²SCAN_gap_without_the_coupling_eV": 2.73, "r²SCAN_gap_with_the_coupling_eV": 2.72, "valence_top_at": "Γ", "conduction_bottom_at": "zone-boundary point k = (0.5, −0.5, 0.5)", "valence_spin_splitting_meV": 0, "valence_spin_splitting_coefficient_α_eV_Å": 0, "conduction_spin_splitting_meV": 0, "conduction_spin_splitting_coefficient_α_eV_Å": 0}, "structure": {"cell": {"a": 9.322, "b": 9.48, "c": 9.813, "alpha": 105.09, "beta": 102.62, "gamma": 107.89}, "sites": [["Ag", "2i", 0.0041, 0.0027, 0.3119], ["C", "2i", 0.0243, 0.2781, 0.0167], ["C", "2i", 0.1328, 0.9877, 0.1648], ["C", "2i", 0.1746, 0.5248, 0.1553], ["C", "2i", 0.1758, 0.4564, 0.6289], ["C", "2i", 0.2166, 0.9096, 0.9674], ["C", "2i", 0.2128, 0.6127, 0.6368], ["C", "2i", 0.2331, 0.6696, 0.2725], ["C", "2i", 0.2518, 0.5066, 0.0468], ["C", "2i", 0.2949, 0.3968, 0.644], ["C", "2i", 0.3219, 0.0567, 0.0578], ["C", "2i", 0.3437, 0.2503, 0.3065], ["C", "2i", 0.3674, 0.7907, 0.2801], ["C", "2i", 0.3685, 0.7094, 0.6597], ["C", "2i", 0.3859, 0.6281, 0.0537], ["C", "2i", 0.4436, 0.7703, 0.1725], ["C", "2i", 0.451, 0.4941, 0.668], ["C", "2i", 0.4892, 0.6508, 0.6766], ["N", "2i", 0.045, 0.3919, 0.1346], ["N", "2i", 0.1015, 0.8689, 0.0349], ["N", "2i", 0.2688, 0.101, 0.1771], ["H", "2i", 0.0546, 0.3803, 0.6106], ["H", "2i", 0.12, 0.6593, 0.6235], ["H", "2i", 0.1756, 0.6865, 0.3566], ["H", "2i", 0.2128, 0.8296, 0.865], ["H", "2i", 0.2668, 0.2744, 0.6363], ["H", "2i", 0.2678, 0.3176, 0.2978], ["H", "2i", 0.3404, 0.2157, 0.4041], ["H", "2i", 0.4296, 0.132, 0.0488], ["H", "2i", 0.3947, 0.8301, 0.6623], ["H", "2i", 0.4145, 0.9029, 0.3718], ["H", "2i", 0.4437, 0.6108, 0.9695], ["H", "2i", 0.4565, 0.553, 0.3224], ["H", "2i", 0.4489, 0.1337, 0.8149], ["S", "2i", 0.1564, 0.3153, 0.9163], ["Cl", "2i", 0.1775, 0.9533, 0.5598]], "relaxed_in": "r²SCAN+rVV10", "starting_structure": "a measured one from the Crystallography Open Database"}, "ground_state": {"method": "r²SCAN+rVV10", "program": "dft", "energy_above_hull_meV_per_atom": 247, "magnetic_order": "none"}, "notes_on_the_results": {"notes": ["Without the coupling, neither edge is a threefold level that lies clear of the other bands, so no split-off energy is given."]}, "run_times": {"this_property": ["r²SCAN single point, 2 runs (72 atoms): 20 s (18 k-points) and 44 s (4×4×4 k-mesh) on 16 vCPUs (Intel Xeon).", "r²SCAN single point with band energies, 3 runs (72 atoms, 18 k-points): from 21 s (bands at 53 k-points) to 47 s (bands at 76 k-points) on 16 vCPUs, summing to 97 s.", "r²SCAN+SOC single point with band energies (72 atoms, 18 k-points, with a search for the band edges over many further k-points): 90 s on 16 vCPUs (Intel Xeon).", "Together these used 67 vCPU-minutes."]}}